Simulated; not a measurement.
{"material": "amorphous Ga₀.₉Ti₀.₁O₁.₁₃N₀.₂₈ on Ge", "family": "amorphous insulators on silicon, germanium and other cubic channels", "design": {"channel": "Ge", "host": "Ga", "guest": "Ti", "share": 0.1, "nitrogen": 0.2}, "what": "one periodic stack of amorphous Ga₀.₉Ti₀.₁O₁.₁₃N₀.₂₈ and Ge(001), with two interfaces", "formula": "Ga57Ti6Ge88N21O82", "method": "A stack is periodic, with two abrupt interfaces on Ge(001), and has no native oxide, interlayer, hydrogen or fixed charge. The insulator has just enough extra anions to take the electrons of the faces' cut bonds. The insulator was melted and quenched between the faces by the learned potential PET-MAD, with every mass set to 25 u, under restraints that keep the channel whole, its back bonds free of anions, the anions apart and the film unpolarised. Then r²SCAN relaxed it for up to about eight steps at one k-point, with the channel's inner planes held, and lined up the two sides by the potentials at their atoms. The insulator's edges are medians over 6 cells of the glass alone, which PET-MAD quenched and r²SCAN relaxed. They are from PBE0 with 1/ε∞ of exact exchange, in one snapshot of PET-MAD's zero-point and 300 K vibrations. The channel's edges are HSE06's at r²SCAN's lattice, with the valence edge raised as spin–orbit coupling raises r²SCAN's. The code is our DFT code, but for the channel's lattice and spin–orbit shift and the glass's ε∞, which are VASP's.", "check_against_measurements": {"summary": "This method failed its check, against internal photoemission from one group on 12 channels and photoemission from seven groups on silicon. Between channels, a change in the insulator's conduction edge over the channel's valence edge was 0.68 eV off (root mean square), where 0.5 was allowed and predicting no change gives 0.70. A change of insulator was 0.69 eV off for electrons, against 0.64, and 0.87 for holes, against 0.92. Without silica, both were about twice as far off as predicting no change. Against internal photoemission, the conduction edges of insulators other than silica lay 0.5 eV too low on silicon, on average, and 0.5 eV too high on germanium. Barriers for holes were 0.7 eV too high on average, and Al₂O₃'s and HfO₂'s on silicon 0.9 to 2.3 eV too high. Nine of the alloy channels weren't compared, SiGe among them. The channel's gap, which the barrier for electrons subtracts, is unchecked, as are the density, the permittivity and the bonds.", "properties": {}}, "caveats": ["The potential feels no long-range field, and it sets where the ions near the interface end up, and so the interface's dipole. Melting eight pairs again in r²SCAN moved their mean barriers by up to 0.7 eV, and the standard errors leave that out.", "A stack has a gap if r²SCAN gives it over 0.3 eV at its one k-point. The others are averaged in, and the mean is unsound if they are the majority.", "By our own rule, a cell is partly crystallised if its cations' strongest Bragg peak is over half a perfect crystal's. Glassy ones have 0.15 to 0.4 of it, and some lie between.", "The hybrid's gaps of these glasses can miss those of real films by about 2 eV either way. Silica's is 9.9 eV against a measured 8.9 (Afanas'ev and Stesmans, 2000)."], "this_stack": {"electron_barrier_ev": 0.386, "hole_barrier_ev": 2.956, "r2scan_gap_at_one_k_point_ev": 0.586}, "mean_of_all_stacks": {"electron_barrier_ev": 0.515, "hole_barrier_ev": 2.828, "percent_with_a_gap": 90.0}, "partly_crystallised": false, "strongest_bragg_peak_of_the_cations": 0.181, "mean_atom_of_the_channel_faces": {"bonds_to_insulator_anions": 2.062, "bonds_to_insulator_cations": 0.125, "bonds_along_the_face": 0.0, "share_with_under_four_bonds": 0.0}, "largest_force_left_ev_angstrom": 0.128, "quench_ps": 14.4, "structure_from_learned_potential": {"lattice_angstrom": [[11.361, 0.0, 0.0], [0.0, 11.361, 0.0], [0.0, 0.0, 32.343]], "sites_fractional": [["Ge", 0.963, 0.9761, 0.4421], ["Ge", 0.2656, 0.244, 0.4411], ["Ge", 0.0342, 0.533, 0.4399], ["Ge", 0.2468, 0.7437, 0.4392], ["Ge", 0.5477, 0.0142, 0.453], ["Ge", 0.7407, 0.2117, 0.4399], ["Ge", 0.4518, 0.4656, 0.4482], ["Ge", 0.7726, 0.744, 0.4364], ["Ge", 0.1272, 0.3682, 0.3993], ["Ge", 0.4004, 0.1204, 0.4006], ["Ge", 0.1286, 0.8882, 0.3994], ["Ge", 0.3751, 0.6164, 0.3971], ["Ge", 0.6193, 0.3672, 0.4034], ["Ge", 0.8705, 0.1119, 0.3913], ["Ge", 0.6235, 0.8671, 0.4002], ["Ge", 0.8893, 0.6217, 0.3916], ["Ge", 0.999, 0.2488, 0.3531], ["Ge", 0.2591, 0.0069, 0.3548], ["Ge", 0.0091, 0.7578, 0.3517], ["Ge", 0.2462, 0.495, 0.3525], ["Ge", 0.5028, 0.2526, 0.353], ["Ge", 0.7411, 0.9902, 0.351], ["Ge", 0.4995, 0.7466, 0.3538], ["Ge", 0.7474, 0.4949, 0.355], ["Ge", 0.125, 0.125, 0.3074], ["Ge", 0.375, 0.375, 0.3074], ["Ge", 0.125, 0.625, 0.3074], ["Ge", 0.375, 0.875, 0.3074], ["Ge", 0.625, 0.125, 0.3074], ["Ge", 0.875, 0.375, 0.3074], ["Ge", 0.625, 0.625, 0.3074], ["Ge", 0.875, 0.875, 0.3074], ["Ge", 0.0, 0.0, 0.2634], ["Ge", 0.25, 0.25, 0.2634], ["Ge", 0.0, 0.5, 0.2634], ["Ge", 0.25, 0.75, 0.2634], ["Ge", 0.5, 0.0, 0.2634], ["Ge", 0.75, 0.25, 0.2634], ["Ge", 0.5, 0.5, 0.2634], ["Ge", 0.75, 0.75, 0.2634], ["Ge", 0.125, 0.375, 0.2195], ["Ge", 0.375, 0.125, 0.2195], ["Ge", 0.125, 0.875, 0.2195], ["Ge", 0.375, 0.625, 0.2195], ["Ge", 0.625, 0.375, 0.2195], ["Ge", 0.875, 0.125, 0.2195], ["Ge", 0.625, 0.875, 0.2195], ["Ge", 0.875, 0.625, 0.2195], ["Ge", 0.0, 0.25, 0.1756], ["Ge", 0.25, 0.0, 0.1756], ["Ge", 0.0, 0.75, 0.1756], ["Ge", 0.25, 0.5, 0.1756], ["Ge", 0.5, 0.25, 0.1756], ["Ge", 0.75, 0.0, 0.1756], ["Ge", 0.5, 0.75, 0.1756], ["Ge", 0.75, 0.5, 0.1756], ["Ge", 0.125, 0.125, 0.1317], ["Ge", 0.375, 0.375, 0.1317], ["Ge", 0.125, 0.625, 0.1317], ["Ge", 0.375, 0.875, 0.1317], ["Ge", 0.625, 0.125, 0.1317], ["Ge", 0.875, 0.375, 0.1317], ["Ge", 0.625, 0.625, 0.1317], ["Ge", 0.875, 0.875, 0.1317], ["Ge", 0.0077, 0.9967, 0.0846], ["Ge", 0.2564, 0.2421, 0.0854], ["Ge", 0.0034, 0.4969, 0.0877], ["Ge", 0.2575, 0.7502, 0.087], ["Ge", 0.4947, 0.0056, 0.0867], ["Ge", 0.756, 0.2439, 0.089], ["Ge", 0.5003, 0.5013, 0.0867], ["Ge", 0.7474, 0.7521, 0.0869], ["Ge", 0.1344, 0.3736, 0.0438], ["Ge", 0.3712, 0.1154, 0.0357], ["Ge", 0.1482, 0.8786, 0.0397], ["Ge", 0.3873, 0.6337, 0.041], ["Ge", 0.6297, 0.37, 0.0478], ["Ge", 0.8853, 0.1306, 0.0425], ["Ge", 0.6229, 0.8833, 0.0446], ["Ge", 0.8782, 0.6273, 0.0458], ["Ge", 0.9887, 0.2769, 0.9981], ["Ge", 0.2844, 0.9533, 0.9774], ["Ge", 0.0329, 0.7244, 0.0054], ["Ge", 0.2429, 0.5194, 0.002], ["Ge", 0.5256, 0.2439, 0.9977], ["Ge", 0.7359, 0.0256, 0.0031], ["Ge", 0.5042, 0.7727, 0.9928], ["Ge", 0.7713, 0.475, 0.0064], ["O", 0.8334, 0.3045, 0.4687], ["Ga", 0.8701, 0.7441, 0.6559], ["O", 0.5038, 0.4144, 0.7574], ["N", 0.5143, 0.291, 0.9389], ["Ga", 0.4827, 0.6057, 0.8594], ["O", 0.3695, 0.2192, 0.7831], ["Ga", 0.9249, 0.7985, 0.5616], ["N", 0.397, 0.8448, 0.9584], ["O", 0.8175, 0.175, 0.5525], ["Ga", 0.3422, 0.7639, 0.6281], ["O", 0.5579, 0.862, 0.7422], ["O", 0.4454, 0.383, 0.8605], ["Ga", 0.4789, 0.1286, 0.9195], ["Ga", 0.7443, 0.4773, 0.6681], ["Ti", 0.7318, 0.3064, 0.8266], ["Ti", 0.8705, 0.5026, 0.5929], ["O", 0.4978, 0.7695, 0.8608], ["O", 0.2939, 0.7698, 0.4942], ["Ga", 0.0289, 0.5895, 0.9318], ["Ga", 0.3122, 0.0786, 0.7651], ["N", 0.9301, 0.3697, 0.8135], ["Ga", 0.5644, 0.1218, 0.6445], ["Ga", 0.7944, 0.7407, 0.8338], ["Ga", 0.8903, 0.2922, 0.5201], ["Ga", 0.8659, 0.7394, 0.7386], ["Ga", 0.1433, 0.6153, 0.598], ["Ga", 0.8981, 0.4722, 0.8724], ["Ga", 0.7754, 0.9777, 0.6868], ["O", 0.9681, 0.9127, 0.877], ["O", 0.4589, 0.9698, 0.4941], ["O", 0.7935, 0.9633, 0.9575], ["Ga", 0.6898, 0.8871, 0.9247], ["Ga", 0.4353, 0.8707, 0.9], ["Ga", 0.0979, 0.3911, 0.798], ["O", 0.7977, 0.1268, 0.8688], ["O", 0.1133, 0.6971, 0.8955], ["Ga", 0.3696, 0.4681, 0.7824], ["Ga", 0.1058, 0.1605, 0.6075], ["O", 0.6745, 0.9421, 0.8183], ["O", 0.8737, 0.8504, 0.6148], ["Ga", 0.4355, 0.2404, 0.8337], ["O", 0.799, 0.9016, 0.5444], ["O", 0.5506, 0.7646, 0.539], ["O", 0.9775, 0.4991, 0.4897], ["O", 0.1939, 0.3014, 0.6013], ["O", 0.608, 0.9605, 0.6715], ["O", 0.1988, 0.6975, 0.8172], ["N", 0.1321, 0.6474, 0.4601], ["Ga", 0.8104, 0.9817, 0.7852], ["O", 0.3381, 0.8531, 0.5761], ["Ga", 0.5905, 0.7716, 0.6885], ["O", 0.3819, 0.1313, 0.8711], ["Ga", 0.3403, 0.2975, 0.6256], ["O", 0.6606, 0.6969, 0.8031], ["Ga", 0.6539, 0.0584, 0.8581], ["O", 0.8493, 0.5881, 0.6458], ["O", 0.344, 0.4751, 0.9634], ["O", 0.3482, 0.3602, 0.4671], ["O", 0.2105, 0.151, 0.479], ["O", 0.6959, 0.4442, 0.8056], ["O", 0.6186, 0.5381, 0.6386], ["N", 0.6795, 0.0928, 0.4742], ["O", 0.2915, 0.9069, 0.8737], ["Ti", 0.374, 0.3987, 0.914], ["O", 0.0293, 0.4888, 0.5937], ["O", 0.6252, 0.5442, 0.5581], ["Ga", 0.8954, 0.515, 0.7863], ["O", 0.2568, 0.3043, 0.9126], ["N", 0.2178, 0.8906, 0.6444], ["Ga", 0.9296, 0.2311, 0.7746], ["Ga", 0.3708, 0.8299, 0.7287], ["O", 0.8681, 0.8246, 0.7874], ["Ga", 0.0554, 0.8444, 0.9168], ["O", 0.1598, 0.9531, 0.9394], ["O", 0.6256, 0.7516, 0.9542], ["N", 0.203, 0.9946, 0.7945], ["O", 0.0565, 0.5322, 0.7675], ["O", 0.885, 0.6048, 0.835], ["Ga", 0.2376, 0.0592, 0.8947], ["N", 0.4244, 0.734, 0.6804], ["N", 0.4153, 0.4057, 0.6653], ["O", 0.8686, 0.5717, 0.9192], ["O", 0.6179, 0.2664, 0.6188], ["N", 0.0912, 0.7599, 0.5634], ["Ga", 0.6398, 0.3972, 0.9178], ["O", 0.4229, 0.378, 0.5799], ["O", 0.4596, 0.5447, 0.4985], ["Ga", 0.2806, 0.0354, 0.6668], ["Ga", 0.3501, 0.5673, 0.6802], ["O", 0.7501, 0.7715, 0.8882], ["Ga", 0.0967, 0.1148, 0.5164], ["O", 0.1038, 0.2383, 0.7777], ["O", 0.8756, 0.3785, 0.9837], ["O", 0.5982, 0.5475, 0.8936], ["O", 0.936, 0.9787, 0.6911], ["O", 0.6894, 0.3819, 0.7079], ["O", 0.9382, 0.0776, 0.8019], ["N", 0.1355, 0.0506, 0.5675], ["Ga", 0.3868, 0.5189, 0.553], ["Ti", 0.7822, 0.2056, 0.6106], ["O", 0.643, 0.7804, 0.6236], ["N", 0.1146, 0.5992, 0.9819], ["O", 0.4198, 0.6295, 0.5966], ["O", 0.049, 0.279, 0.533], ["O", 0.9514, 0.1842, 0.6247], ["N", 0.2148, 0.6436, 0.6487], ["Ti", 0.6181, 0.5561, 0.7682], ["O", 0.0309, 0.2286, 0.9492], ["Ga", 0.9432, 0.0681, 0.8746], ["Ga", 0.8044, 0.0431, 0.5132], ["Ga", 0.5817, 0.6577, 0.5949], ["O", 0.5982, 0.2061, 0.8396], ["O", 0.7682, 0.3682, 0.8832], ["Ga", 0.5118, 0.3351, 0.708], ["O", 0.3901, 0.1398, 0.6369], ["O", 0.7601, 0.2266, 0.7782], ["O", 0.3328, 0.5688, 0.8849], ["O", 0.7687, 0.1376, 0.6637], ["Ga", 0.9807, 0.1287, 0.6797], ["O", 0.471, 0.5829, 0.8035], ["O", 0.2069, 0.7741, 0.7325], ["Ga", 0.2587, 0.8584, 0.8195], ["O", 0.681, 0.5045, 0.962], ["O", 0.2951, 0.5426, 0.7371], ["Ga", 0.7141, 0.9045, 0.595], ["N", 0.5672, 0.9891, 0.9026], ["O", 0.87, 0.8534, 0.4586], ["O", 0.8614, 0.6467, 0.5586], ["N", 0.7267, 0.6359, 0.4758], ["N", 0.0654, 0.4618, 0.8884], ["Ga", 0.7337, 0.217, 0.718], ["O", 0.8283, 0.4265, 0.5442], ["O", 0.7326, 0.0326, 0.7393], ["Ti", 0.1886, 0.5851, 0.8624], ["O", 0.6664, 0.0567, 0.6], ["O", 0.6011, 0.6248, 0.7205], ["O", 0.9105, 0.2313, 0.718], ["Ga", 0.1652, 0.6722, 0.5163], ["O", 0.8108, 0.5885, 0.7471], ["Ga", 0.5417, 0.4107, 0.6178], ["O", 0.3354, 0.0771, 0.9439], ["Ga", 0.1069, 0.1074, 0.8139], ["Ga", 0.8381, 0.5588, 0.5078], ["O", 0.9698, 0.7655, 0.9568], ["O", 0.3906, 0.8268, 0.7878], ["O", 0.626, 0.1261, 0.9834], ["Ga", 0.5433, 0.0205, 0.722], ["N", 0.9606, 0.0538, 0.491], ["N", 0.2201, 0.5376, 0.5496], ["Ga", 0.1331, 0.3962, 0.5582], ["Ga", 0.4155, 0.8454, 0.5256], ["Ga", 0.1411, 0.7756, 0.6793], ["N", 0.367, 0.0006, 0.7175], ["O", 0.7632, 0.7999, 0.6966], ["Ga", 0.0968, 0.2978, 0.9033], ["Ga", 0.5987, 0.6328, 0.5107], ["N", 0.0963, 0.1457, 0.8721], ["N", 0.5667, 0.1796, 0.7049], ["O", 0.1461, 0.1351, 0.6652], ["Ga", 0.5515, 0.8202, 0.8017], ["O", 0.2358, 0.4554, 0.8173], ["Ga", 0.1797, 0.9036, 0.5847], ["Ga", 0.1807, 0.6376, 0.7622], ["O", 0.8125, 0.3759, 0.6249], ["O", 0.9864, 0.7351, 0.6971], ["Ga", 0.7146, 0.6357, 0.9232]]}, "structure_after_r2scan": {"lattice_angstrom": [[11.361, 0.0, 0.0], [0.0, 11.361, 0.0], [0.0, 0.0, 32.343]], "sites_fractional": [["Ge", 0.9563, 0.9774, 0.4407], ["Ge", 0.2626, 0.2509, 0.4402], ["Ge", 0.0343, 0.5326, 0.4364], ["Ge", 0.2426, 0.7448, 0.4377], ["Ge", 0.5391, 0.0149, 0.45], ["Ge", 0.7338, 0.2138, 0.4357], ["Ge", 0.453, 0.4706, 0.4494], ["Ge", 0.7668, 0.7463, 0.4332], ["Ge", 0.126, 0.3689, 0.3977], ["Ge", 0.3954, 0.1238, 0.4006], ["Ge", 0.1268, 0.8915, 0.4001], ["Ge", 0.375, 0.619, 0.3976], ["Ge", 0.6146, 0.3693, 0.4026], ["Ge", 0.867, 0.1122, 0.3898], ["Ge", 0.6197, 0.8687, 0.3989], ["Ge", 0.8868, 0.6224, 0.3904], ["Ge", 0.998, 0.2477, 0.3518], ["Ge", 0.2572, 0.0071, 0.3542], ["Ge", 0.0093, 0.7587, 0.3514], ["Ge", 0.2474, 0.4957, 0.3521], ["Ge", 0.5003, 0.2525, 0.3521], ["Ge", 0.7396, 0.9892, 0.3496], ["Ge", 0.4987, 0.7463, 0.3526], ["Ge", 0.7462, 0.4952, 0.3538], ["Ge", 0.125, 0.125, 0.3074], ["Ge", 0.375, 0.375, 0.3074], ["Ge", 0.125, 0.625, 0.3074], ["Ge", 0.375, 0.875, 0.3074], ["Ge", 0.625, 0.125, 0.3074], ["Ge", 0.875, 0.375, 0.3074], ["Ge", 0.625, 0.625, 0.3074], ["Ge", 0.875, 0.875, 0.3074], ["Ge", 0.0, 0.0, 0.2634], ["Ge", 0.25, 0.25, 0.2634], ["Ge", 0.0, 0.5, 0.2634], ["Ge", 0.25, 0.75, 0.2634], ["Ge", 0.5, 0.0, 0.2634], ["Ge", 0.75, 0.25, 0.2634], ["Ge", 0.5, 0.5, 0.2634], ["Ge", 0.75, 0.75, 0.2634], ["Ge", 0.125, 0.375, 0.2195], ["Ge", 0.375, 0.125, 0.2195], ["Ge", 0.125, 0.875, 0.2195], ["Ge", 0.375, 0.625, 0.2195], ["Ge", 0.625, 0.375, 0.2195], ["Ge", 0.875, 0.125, 0.2195], ["Ge", 0.625, 0.875, 0.2195], ["Ge", 0.875, 0.625, 0.2195], ["Ge", 0.0, 0.25, 0.1756], ["Ge", 0.25, 0.0, 0.1756], ["Ge", 0.0, 0.75, 0.1756], ["Ge", 0.25, 0.5, 0.1756], ["Ge", 0.5, 0.25, 0.1756], ["Ge", 0.75, 0.0, 0.1756], ["Ge", 0.5, 0.75, 0.1756], ["Ge", 0.75, 0.5, 0.1756], ["Ge", 0.125, 0.125, 0.1317], ["Ge", 0.375, 0.375, 0.1317], ["Ge", 0.125, 0.625, 0.1317], ["Ge", 0.375, 0.875, 0.1317], ["Ge", 0.625, 0.125, 0.1317], ["Ge", 0.875, 0.375, 0.1317], ["Ge", 0.625, 0.625, 0.1317], ["Ge", 0.875, 0.875, 0.1317], ["Ge", 0.0049, 0.9987, 0.0849], ["Ge", 0.2507, 0.2453, 0.0847], ["Ge", 0.0006, 0.4972, 0.0868], ["Ge", 0.2548, 0.753, 0.0871], ["Ge", 0.4931, 0.0084, 0.0865], ["Ge", 0.7518, 0.2467, 0.0887], ["Ge", 0.4969, 0.5039, 0.087], ["Ge", 0.7447, 0.7543, 0.0871], ["Ge", 0.1275, 0.3726, 0.0404], ["Ge", 0.3671, 0.1192, 0.0354], ["Ge", 0.1415, 0.8793, 0.0397], ["Ge", 0.3817, 0.6353, 0.0406], ["Ge", 0.6237, 0.3728, 0.0471], ["Ge", 0.8787, 0.1297, 0.042], ["Ge", 0.6203, 0.8858, 0.0434], ["Ge", 0.8722, 0.6285, 0.0452], ["Ge", 0.9733, 0.2743, 0.9957], ["Ge", 0.275, 0.9647, 0.9795], ["Ge", 0.028, 0.7238, 0.0064], ["Ge", 0.2362, 0.5239, 0.001], ["Ge", 0.5197, 0.2467, 0.9974], ["Ge", 0.7295, 0.03, 0.0013], ["Ge", 0.4933, 0.7812, 0.9931], ["Ge", 0.7636, 0.4788, 0.0058], ["O", 0.8303, 0.3043, 0.4641], ["Ga", 0.8407, 0.7491, 0.6528], ["O", 0.4797, 0.4248, 0.7564], ["N", 0.502, 0.2962, 0.9384], ["Ga", 0.4635, 0.6146, 0.8597], ["O", 0.3577, 0.2148, 0.7819], ["Ga", 0.9101, 0.8094, 0.5564], ["N", 0.386, 0.8549, 0.9592], ["O", 0.7928, 0.1808, 0.5495], ["Ga", 0.319, 0.7698, 0.6264], ["O", 0.5315, 0.8738, 0.7415], ["O", 0.4222, 0.3877, 0.8591], ["Ga", 0.4634, 0.1357, 0.9186], ["Ga", 0.721, 0.4763, 0.6616], ["Ti", 0.7147, 0.318, 0.8243], ["Ti", 0.8253, 0.5215, 0.5827], ["O", 0.4767, 0.7782, 0.8603], ["O", 0.2863, 0.7687, 0.4934], ["Ga", 0.0131, 0.5971, 0.9321], ["Ga", 0.2799, 0.083, 0.766], ["N", 0.907, 0.3751, 0.8108], ["Ga", 0.5394, 0.1268, 0.643], ["Ga", 0.7724, 0.7453, 0.8319], ["Ga", 0.8729, 0.2924, 0.5168], ["Ga", 0.841, 0.7465, 0.7361], ["Ga", 0.1127, 0.6231, 0.5955], ["Ga", 0.8801, 0.4817, 0.8717], ["Ga", 0.7465, 0.9876, 0.6851], ["O", 0.9575, 0.9302, 0.8829], ["O", 0.455, 0.9644, 0.4918], ["O", 0.7847, 0.9755, 0.9533], ["Ga", 0.6757, 0.8949, 0.9232], ["Ga", 0.4196, 0.8794, 0.9007], ["Ga", 0.0755, 0.3939, 0.7973], ["O", 0.789, 0.1304, 0.8705], ["O", 0.0961, 0.7037, 0.8939], ["Ga", 0.3471, 0.4806, 0.7821], ["Ga", 0.0802, 0.1685, 0.6048], ["O", 0.6507, 0.9542, 0.817], ["O", 0.8507, 0.8488, 0.61], ["Ga", 0.4205, 0.2445, 0.8324], ["O", 0.7791, 0.9084, 0.5406], ["O", 0.5399, 0.7651, 0.5404], ["O", 0.9767, 0.4958, 0.486], ["O", 0.1631, 0.3131, 0.6014], ["O", 0.5772, 0.97, 0.6712], ["O", 0.1779, 0.7027, 0.8162], ["N", 0.1241, 0.6519, 0.4574], ["Ga", 0.7853, 0.9878, 0.7833], ["O", 0.324, 0.859, 0.5748], ["Ga", 0.5641, 0.7845, 0.6878], ["O", 0.3645, 0.1397, 0.8707], ["Ga", 0.309, 0.3021, 0.6249], ["O", 0.6361, 0.7074, 0.8021], ["Ga", 0.6436, 0.0684, 0.8588], ["O", 0.8151, 0.5957, 0.6395], ["O", 0.3377, 0.4864, 0.961], ["O", 0.3431, 0.3695, 0.4656], ["O", 0.2012, 0.1613, 0.478], ["O", 0.6731, 0.4544, 0.8043], ["O", 0.5844, 0.5408, 0.6393], ["N", 0.6705, 0.0964, 0.4699], ["O", 0.2744, 0.914, 0.8743], ["Ti", 0.3586, 0.4011, 0.9139], ["O", 0.9942, 0.504, 0.5892], ["O", 0.6531, 0.5689, 0.5629], ["Ga", 0.8736, 0.521, 0.7842], ["O", 0.2354, 0.3134, 0.9158], ["N", 0.1947, 0.8966, 0.6425], ["Ga", 0.9075, 0.2365, 0.7715], ["Ga", 0.3438, 0.8381, 0.7279], ["O", 0.8428, 0.8305, 0.7853], ["Ga", 0.0464, 0.8498, 0.9189], ["O", 0.1477, 0.9607, 0.9417], ["O", 0.6141, 0.7607, 0.9534], ["N", 0.1738, 0.9976, 0.7962], ["O", 0.0345, 0.537, 0.7665], ["O", 0.8629, 0.6101, 0.833], ["Ga", 0.2203, 0.066, 0.895], ["N", 0.3993, 0.7421, 0.6792], ["N", 0.3839, 0.4093, 0.6657], ["O", 0.8532, 0.5832, 0.9177], ["O", 0.5881, 0.2697, 0.6172], ["N", 0.0763, 0.7706, 0.5606], ["Ga", 0.6251, 0.4043, 0.9178], ["O", 0.3962, 0.3839, 0.58], ["O", 0.4642, 0.5407, 0.5026], ["Ga", 0.2531, 0.0422, 0.6656], ["Ga", 0.3237, 0.5739, 0.6793], ["O", 0.7317, 0.7788, 0.886], ["Ga", 0.0848, 0.123, 0.5143], ["O", 0.0828, 0.2393, 0.7791], ["O", 0.8687, 0.3852, 0.9823], ["O", 0.58, 0.5546, 0.8933], ["O", 0.9069, 0.9848, 0.6856], ["O", 0.6652, 0.3886, 0.7036], ["O", 0.9125, 0.0834, 0.795], ["N", 0.123, 0.06, 0.5658], ["Ga", 0.3607, 0.5223, 0.5515], ["Ti", 0.7565, 0.2122, 0.6072], ["O", 0.6201, 0.7904, 0.6236], ["N", 0.1087, 0.6028, 0.9801], ["O", 0.4023, 0.6315, 0.5938], ["O", 0.0286, 0.2814, 0.5329], ["O", 0.9238, 0.1875, 0.6212], ["N", 0.1927, 0.651, 0.6457], ["Ti", 0.5944, 0.5682, 0.7677], ["O", 0.9946, 0.2228, 0.9437], ["Ga", 0.9281, 0.084, 0.8925], ["Ga", 0.7901, 0.0482, 0.5096], ["Ga", 0.5619, 0.6627, 0.5966], ["O", 0.5849, 0.2142, 0.8395], ["O", 0.7507, 0.3779, 0.8813], ["Ga", 0.4851, 0.3418, 0.7081], ["O", 0.3629, 0.146, 0.6362], ["O", 0.7364, 0.241, 0.775], ["O", 0.3135, 0.5746, 0.8835], ["O", 0.7408, 0.1483, 0.6619], ["Ga", 0.9533, 0.1355, 0.6764], ["O", 0.4489, 0.5922, 0.8037], ["O", 0.1798, 0.78, 0.7304], ["Ga", 0.2365, 0.8641, 0.8207], ["O", 0.6711, 0.5095, 0.9613], ["O", 0.2717, 0.5527, 0.7365], ["Ga", 0.6939, 0.9078, 0.5911], ["N", 0.5521, 0.9967, 0.9019], ["O", 0.8658, 0.8527, 0.4568], ["O", 0.8596, 0.6566, 0.5475], ["N", 0.7141, 0.6353, 0.4714], ["N", 0.0464, 0.4675, 0.887], ["Ga", 0.7089, 0.2262, 0.7156], ["O", 0.8103, 0.4319, 0.5359], ["O", 0.7084, 0.0418, 0.7376], ["Ti", 0.1695, 0.5898, 0.8616], ["O", 0.6453, 0.0594, 0.5989], ["O", 0.573, 0.6398, 0.7213], ["O", 0.8887, 0.2398, 0.7149], ["Ga", 0.1493, 0.6781, 0.514], ["O", 0.7856, 0.5969, 0.7463], ["Ga", 0.5081, 0.4114, 0.6206], ["O", 0.3213, 0.0855, 0.9432], ["Ga", 0.0684, 0.1038, 0.8159], ["Ga", 0.8374, 0.5613, 0.4984], ["O", 0.9616, 0.7668, 0.958], ["O", 0.3665, 0.8364, 0.7875], ["O", 0.6224, 0.1335, 0.9822], ["Ga", 0.5121, 0.0318, 0.7216], ["N", 0.9496, 0.0558, 0.49], ["N", 0.1961, 0.5438, 0.5482], ["Ga", 0.1, 0.4078, 0.5578], ["Ga", 0.4055, 0.8459, 0.5249], ["Ga", 0.116, 0.7808, 0.6768], ["N", 0.3361, 0.0083, 0.7172], ["O", 0.7382, 0.8081, 0.6947], ["Ga", 0.0784, 0.3041, 0.9018], ["Ga", 0.6012, 0.6377, 0.5127], ["N", 0.079, 0.1517, 0.8728], ["N", 0.5405, 0.1878, 0.7037], ["O", 0.1184, 0.1408, 0.6629], ["Ga", 0.5282, 0.832, 0.8013], ["O", 0.2134, 0.461, 0.8161], ["Ga", 0.1633, 0.9114, 0.5825], ["Ga", 0.1552, 0.6457, 0.7613], ["O", 0.7807, 0.3826, 0.6164], ["O", 0.9595, 0.7394, 0.6936], ["Ga", 0.6982, 0.643, 0.9228]]}, "definitions": "The barrier for holes is the channel's valence edge less the insulator's, and that for electrons is the insulator's conduction edge less the channel's. By our own rule, the glass's valence edge passes over one filled level for every 20 anions, which in oxides usually puts it 0.2 to 0.7 eV under the highest, and with nitrogen can put it further. Its conduction edge passes over up to as many empty levels that are spread over fewer than ten atoms.", "run_times": ["r²SCAN and HSE06 on the channel's crystal in our DFT code (8 atoms): 44 s on 16 vCPUs (Intel Xeon).", "melt, quench and vibrations of the glass with PET-MAD, 6 runs (123 atoms): 1,016 to 3,246 s each on 4 vCPUs (AMD EPYC, Intel Xeon).", "r²SCAN relaxation of the glass in our DFT code, 6 runs (123 atoms): 162 to 761 s each on 16 vCPUs (AMD EPYC, Intel Xeon).", "levels of the glass in our DFT code, once with HSE06 and twice with dielectric-dependent PBE0, 6 runs (123 atoms): 412 to 1,396 s each on 16 vCPUs (AMD EPYC, Intel Xeon).", "melt and quench of the insulator on the channel with PET-MAD, 10 runs (254 atoms): 1,051 to 1,537 s each on 16 vCPUs (AMD EPYC).", "r²SCAN relaxation of the stack in our DFT code, 10 runs (254 atoms): 310 to 582 s each on 16 vCPUs (AMD EPYC, Intel Xeon)."]}